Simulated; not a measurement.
{"formula": "Zr3Fe2Zn3", "space_group": "P-62m", "property": "plasma frequency and Fermi velocity", "method": {"name": "r²SCAN", "program": "The DFT code and BoltzTraP2 26.3.1", "known_error": "In our tests on 28 metals, its plasma frequencies missed the measured ones by 13% in the median and were mostly too high, most of all in the magnets Fe and FeSn, at 1.7 and 2.6 times the measured."}, "notes": ["BoltzTraP2 interpolated the bands from 336 irreducible k-points. The sums over the Fermi surface are at 300 K, without spin–orbit coupling. The plasma frequency is Drude's, unscreened. All electrons are taken to have one mean free path λ, which isn't calculated. Correlations that make electrons heavier are left out.", "These are the figures of the magnetic order that is given, and can change much with that order.", "The remaining notes are on the crystal's structure and ground state.", "r²SCAN puts the magnetic metals Cr, Fe and Co too low in energy beside many of their compounds, so one that has been made can seem unstable, most of all where that element is among its competing phases.", "r²SCAN can give a metal moments that are too large, or that the real one lacks, and can choose the wrong order."], "structure": {"cell": {"a": 6.651, "c": 3.57}, "sites": [["Zr", "3f", 0.4058, 0, 0], ["Fe", "2d", "1/3", "2/3", 0.5], ["Zn", "3g", 0.7659, 0, 0.5]], "relaxed_in": "r²SCAN", "starting_structure": "a guess, made by putting other elements into a known structure and scaling its cell"}, "values": {"plasma_frequency_eV": 3.19, "rms_fermi_velocity_1e5_m_per_s": 3.11, "resistivity_times_mean_free_path_1e-16_ohm_m2": 17.7, "lowest_plasma_frequency_eV": 1.83, "highest_plasma_frequency_eV": 4.88, "resistivity_times_mean_free_path_along_best_axis_1e-16_ohm_m2": 8.09, "resistivity_times_mean_free_path_along_worst_axis_1e-16_ohm_m2": 43.2, "spin_polarisation_of_current_percent": 31}, "ground_state": {"method": "r²SCAN", "program": "dft", "energy_above_hull_meV_per_atom": 157, "magnetic_order": "ferromagnetic"}, "notes_on_the_results": {"notes": ["The plasma frequency is 1.83 eV in the ab plane and 4.88 along c, with a root mean square of 3.19.", "The resistivity times λ is 43.2 × 10⁻¹⁶ Ω m² in the ab plane and 8.09 along c, with a harmonic mean of 17.7.", "The mean plasma frequency is 2.58 eV for the majority spin and 1.87 eV for the minority spin, which add in squares. In these sums the two spins have 0.41 and 0.28 states per eV and atom, with root-mean-square velocities of 3.27 and 2.86 × 10⁵ m/s. With one relaxation time, the current's spin polarisation is 31%, in favour of the majority spin."]}, "run_times": {"this_property": ["r²SCAN single point with band energies, 5 runs (8 atoms, 896 k-points, spin-polarised): from 19 s (bands at 56 k-points) to 43 s (bands at 320 k-points) on 16 vCPUs (AMD EPYC), summing to 2.5 min.", "BoltzTraP2, band interpolation and Boltzmann transport, 3 runs (8 atoms, 13 bands): from 5 s (56 irreducible k-points) to 6 s (336 irreducible k-points) on 4 vCPUs (Intel Xeon), summing to 16 s.", "Together these used 40 vCPU-minutes."]}}